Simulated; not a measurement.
{"material": "amorphous Si₀.₇B₀.₃O₁.₈₅ on GaN", "family": "amorphous insulators on GaN and silicon carbide", "design": {"channel": "GaN", "host": "Si", "guest": "B", "share": 0.3, "nitrogen": 0}, "what": "band alignment of amorphous Si₀.₇B₀.₃O₁.₈₅ on GaN(0001)", "method": "The line-up is the mean of 10 stacks in r²SCAN, and the insulator's edges are the median of 6 vibrating cells in dielectric-dependent PBE0. All were quenched with the learned potential PET-MAD. The channel's edges are HSE06's, with spin–orbit coupling. The code is our DFT code, but for the channel's lattice and spin–orbit shift and the permittivity, which are VASP's. The interfaces are abrupt, with no interlayer. A stack has a gap if r²SCAN gives it over 0.3 eV at its one k-point. The others are averaged in, and the barriers are unsound if they are the majority. The optical permittivity is from r²SCAN in VASP.", "check_against_measurements": {"summary": "Barriers for holes were compared with 18 photoemission values from three groups, mostly of simple oxides on GaN. A change of insulator within one group's values was 0.63 eV off, against 1.03 eV for predicting no change, but among the metal oxides alone it was hardly better than predicting no change. Barriers for electrons failed the same check (1.6 eV off, no better than no change), and oxynitrides, the interface's own dipole and the other properties are unchecked.", "properties": {"barrier for holes": {"bar": "missed, with an error in a change of 0.63 eV, where 0.5 was allowed and predicting no change gives 1.03", "least_change_taken_as_resolved": "0.65 eV"}}, "failed": {"barrier for electrons": "an error in a change of 1.63 eV, against a bar of 0.50 and 1.60 for predicting no change"}}, "known_limit": "Against 12 measured cases on GaN and SiC, ten of this method's conduction edges were within about 0.8 eV, as often high as low. MgO's was about 3 eV too low, and that of an oxide of Al and Ti 1.5 eV too high. So a change in the barrier for electrons between insulators was no better than predicting none.", "caveats": ["By our own rule, a cell is partly crystallised if its cations' strongest Bragg peak is over half a perfect crystal's. Glassy ones have 0.15 to 0.4 of it, and some lie between.", "The hybrid's gaps of these glasses can miss those of real films by about 2 eV either way. Silica's is 9.9 eV against a measured 8.9 (Afanas'ev and Stesmans, 2000), and MgO's barriers on GaN are 2.3 eV for holes and 0.1 for electrons, against a measured 1.2 and 2.8 (Supardan and colleagues, 2019)."], "against_photoemission": "This very pair wasn't compared. In the check's SiO₂ on GaN, the barrier for holes is within 0.1 eV of the median of 2 series of measurements (whose values span 1.2 eV). This design may miss by another amount.", "percent_of_stacks_with_a_gap": 90.0, "channel_gap_ev": 3.154, "values": {"electron_barrier_ev": 4.288, "hole_barrier_ev": 2.833, "insulator_gap_ev": 10.275, "density_g_cm3": 2.131, "optical_permittivity": 2.112}, "standard_errors_of_sampling": {"electron_barrier_ev": 0.186, "hole_barrier_ev": 0.191, "insulator_gap_ev": 0.054, "density_g_cm3": 0.03, "optical_permittivity": 0.018}, "partly_crystallised_but_counted_with_the_rest": {"stacks": "0 of 10", "cells_of_the_glass": "0 of 6"}, "definitions": "The barrier for holes is the channel's valence edge less the insulator's, and that for electrons is the insulator's conduction edge less the channel's. By our own rule, the glass's valence edge passes over one filled level for every 20 anions, which in oxides usually puts it 0.2 to 0.7 eV under the highest, and with nitrogen can put it further. Its conduction edge passes over up to as many empty levels that are spread over fewer than ten atoms.", "run_times": ["r²SCAN and HSE06 on the channel's crystal in our DFT code (4 atoms): 11 s on 16 vCPUs (Intel Xeon).", "melt, quench and vibrations of the glass with PET-MAD, 6 runs (114 atoms): 1,410 to 1,624 s each on 4 vCPUs (Intel Xeon).", "r²SCAN relaxation of the glass in our DFT code, 6 runs (114 atoms): 111 to 487 s each on 16 vCPUs (AMD EPYC, Intel Xeon).", "levels of the glass in our DFT code, once with HSE06 and twice with dielectric-dependent PBE0, 6 runs (114 atoms): 190 to 343 s each on 16 vCPUs (AMD EPYC).", "melt and quench of the insulator on the channel with PET-MAD, 10 runs (308 atoms): 949 to 1,938 s each on 16 vCPUs (AMD EPYC, Intel Xeon).", "r²SCAN relaxation of the stack in our DFT code, 10 runs (398 atoms): 405 to 682 s each on 16 vCPUs (AMD EPYC, Intel Xeon)."]}